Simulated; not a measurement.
{"formula": "Rb2Hg2PdCl8", "space_group": "C2/m", "property": "band gap under pressure", "method": {"name": "r²SCAN+rVV10, from cells of slightly less and more volume with the shape and atoms relaxed, at 0 K", "program": "dft", "known_error": "In our tests of r²SCAN on nine mostly stiff crystals without moments, the gap's dE/d ln V was on average 1.0 eV from the measured one and its dE/dP 7 meV per GPa, though a soft crystal's error per GPa can be many times that."}, "notes": ["The slopes leave out spin–orbit coupling, which can change them.", "The remaining notes are on the crystal's structure and ground state.", "In our tests on compounds of Rh, Ir, Pd, Pt or Au with oxygen or a halogen, the gap in r²SCAN+rVV10 was typically 30 to 50% narrower than HSE06's, which may itself be too wide."], "caution": "Some of these results are doubtful; see the notes after them.", "values": {"gap_slope_with_pressure_meV_per_GPa": -53.2, "gap_slope_with_log_volume_eV": 0.98, "least_direct_gap_slope_with_log_volume_eV": 0.94, "hydrostatic_bulk_modulus_GPa": 18.4}, "structure": {"cell": {"a": 11.426, "b": 6.698, "c": 9.665, "beta": 109.36}, "sites": [["Rb", "4i", 0.3969, 0, 0.172], ["Hg", "4i", 0.1335, 0, 0.4015], ["Pd", "2a", 0, 0, 0], ["Cl", "4i", 0.0844, 0, 0.6937], ["Cl", "4i", 0.3503, 0, 0.5051], ["Cl", "8j", 0.1341, 0.2412, 0.1361]], "relaxed_in": "r²SCAN+rVV10", "starting_structure": "a calculated one from the Materials Project"}, "ground_state": {"method": "r²SCAN+rVV10", "program": "dft", "energy_above_hull_meV_per_atom": 0, "band_gap_eV": 1.96, "band_gap_with_spin_orbit_eV": 1.89, "magnetic_order": "none"}, "notes_on_the_results": {"notes": ["With 2% less and more volume (steps of 0.02 in ln V), and the shape and atoms relaxed, the pressure changes by +0.39 and −0.34 GPa, which is a bulk modulus of 18.4 GPa. Each 1% of volume changes a by 0.22%, b by 0.39% and c by 0.41%, and the angles too.", "The r²SCAN+rVV10 gap changes by −20 meV when squeezed and by +19 meV when stretched, so dE/d ln V is 0.98 eV and dE/dP is −53.2 meV per GPa.", "The least direct gap changes by −19 meV when squeezed and by +18 meV when stretched, so its dE/d ln V is 0.94 eV and its dE/dP is −51.4 meV per GPa.", "A slope of under 1 eV in the volume is within the method's error, so even its sign is unsure."]}, "run_times": {"this_property": ["r²SCAN+rVV10 relaxation in a fixed cell, 7 runs (13 atoms, 120 k-points): from 13 s (1 step) to 29 s (4 steps) on 16 vCPUs (AMD EPYC), summing to 2.4 min.", "r²SCAN+rVV10 single point with band energies, 3 runs (13 atoms, 30 k-points): from 10 s (bands at 59 k-points) to 16 s (bands at 60 k-points) on 16 vCPUs (AMD EPYC), summing to 39 s.", "Together these used 49 vCPU-minutes."]}}